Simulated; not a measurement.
{"formula": "Sr5Pd2In", "space_group": "I4/mcm", "property": "optical response and colour of a metal", "method": {"name": "r²SCAN", "program": "dft", "known_error": "In our tests on 21 metals, its reflectance near 633 nm missed the measured one by 4 percentage points in the median, but by 19 to 28 in copper, TiN and AuAl₂, and in an earlier test by 38 in VN."}, "notes": ["The spectrum is that of independent particles, without local fields or spin–orbit coupling. The free electrons' damping isn't calculated, but taken as 0.1 eV. The transitions between bands are smeared by 0.1 eV, and their lifetimes, which would smooth peaks and dips, are left out.", "A reflectance is a flat surface's at normal incidence, and the colour is that of its mirror reflection in daylight. They and ε are means over polarisations. The film is free-standing and has that mean ε, and the sunlight is AM1.5G. The sphere is far smaller than the wavelength, and a value for a range is a mean over photon energy.", "The lowest plasmon is taken as the first energy at which ε₁ rises through zero with an ε₂ under 2, or under 5 if that zero is sharp. The strongest peak of energy loss can lie far higher. Over 8 eV ε₁ often grazes zero, so the plasmon can be many eV wide, and another zero could have counted. Its energy hasn't been tested against measurement."], "values": {"unscreened_plasma_energy_of_free_electrons_eV": 1.91, "polarisation_of_plasmon_and_onset": "none, as they are those of the mean ε", "lowest_plasmon_eV": 9.12, "interband_onset_eV": null, "reflectance_percent": {"450 nm": 52, "550 nm": 54, "633 nm": 55, "650 nm": 55}, "permittivity_at_633_nm": {"ε1": -4.6, "ε2": 13}, "interband_ε2": {"0.5 eV": 52, "0.75 eV": 33, "1 eV": 27, "1.25 eV": 24, "1.5 eV": 20, "2 eV": 13, "3 eV": 5.1, "5 eV": 3.0}, "plasmonic_quality_−ε1/ε2_at_633_nm": 0.35, "colour_CIELAB": {"L*": 79, "a*": -1, "b*": 3, "C*": 3}, "sunlight_absorbed_by_an_opaque_piece_percent": 44, "daylight_through_a_10_nm_film_percent": 37, "width_of_hyperbolic_range_eV": 0.0, "absorption_of_a_small_sphere_in_water_um2_per_um3": {"400 to 700 nm": 34, "700 to 1350 nm": 6.9}, "mean_interband_ε2_from_800_to_2500_nm": 29}, "structure": {"cell": {"a": 8.375, "c": 15.43}, "sites": [["Sr", "4c", 0, 0, 0], ["Sr", "16l", 0.1702, 0.6702, 0.136], ["Pd", "8h", 0.3808, 0.8808, 0], ["In", "4a", 0, 0, 0.25]], "relaxed_in": "r²SCAN", "starting_structure": "a calculated one from the Alexandria database"}, "ground_state": {"method": "r²SCAN", "program": "dft", "energy_above_hull_meV_per_atom": 0, "magnetic_order": "none"}, "notes_on_the_results": {"notes": ["The mean ε₁ first rises through zero at 0.30 eV, but with an ε₂ of 86 that is too damped to count as a plasmon. The lowest zero that is sharp, or has little loss, is the plasmon at 9.12 eV.", "The mean ε₂ of the transitions between bands is already over 1 at 0.3 eV, the lowest energy that is looked at, so no onset is given. A clear window, in which it stays under 1 just above the plasmon, is looked for only where the plasmon lies under 5 eV.", "At 633 nm, depending on the polarisation, it reflects 56% across c and 54% along c, a contrast of 2 points.", "Between 0.5 and 5 eV, a small sphere of it in water absorbs with its most prominent peak at 4.12 eV, where its cross-section for each volume is 90 μm² per μm³ and ε is −1.3 + 3.2i. The sphere's plasmon needs ε₁ near −3.5 and a small ε₂.", "From 0.3 eV, the lowest energy that is looked at, to 0.39 eV, ε₁ is negative for one polarisation and positive for another, and that is the widest of several such stretches. But to count as hyperbolic it has to be larger in size than ε₂ in both, and no such range is 0.05 eV wide. Within that stretch it comes nearest at 0.30 eV, where ε is −1.7 + 84i across c and 3.5 + 89i along c."]}, "run_times": {"this_property": ["r²SCAN single point with independent-particle optics (16 atoms, 147 k-points, 315 bands, k·p interpolation between the k-points): 4.0 min on 4 vCPUs (AMD EPYC)."]}}